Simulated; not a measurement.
{"formula": "Y2MgIrO6", "space_group": "P2_1/c", "property": "relaxed structure and formation energy", "method": {"name": "r²SCAN", "program": "Our DFT code, and our DFT code for spin–orbit coupling, in r²SCAN's locally collinear form", "known_error": "On oxides and halides in our tests, it missed measured formation enthalpies by 0.07 eV per atom and volumes by 1% on average. Its competing phases and elements may have used one too. Put on one zero, their energies agreed within 0.13 meV per atom in nine of ten, but about one magnetic run in fifty ended in another state."}, "notes": ["A learned potential took the relaxation's first steps, and DFT finished it. No distortion of lower symmetry was looked for, except any that an order of spins or orbitals brings, so the crystal may be unstable against one.", "The values with spin–orbit coupling rest on a further run, with no atom moved and the spins started along c. All the others leave it out. In our tests on six compounds, our DFT code and VASP differed by 0.01 eV per atom on average in the coupling's effect on the formation energy.", "The hull is built from a list of measured and predicted phases of these elements, in the same method. Most of those were relaxed by a learned potential and then loosely by DFT, which in a few left the potential's cell as it was.", "In our tests the cohesive energies of 22 transition metals missed by 0.4 eV per atom on average, and a compound carries its elements' errors in proportion.", "A label such as O1 counts that element's sites, in the structure's order.", "Our list of phases has no other structure of this formula, so none was compared.", "Its gap is called direct or indirect in the zone of the magnetic cell, which is twice as large as the crystal's primitive cell and folds its bands.", "Its two gaps alone don't show whether spin–orbit coupling has inverted the bands.", "The magnetic orders were compared without spin–orbit coupling, which is strong on Ir, and can change which is lowest.", "r²SCAN can choose the wrong magnetic order, or give one to a crystal that really has none."], "caution": "Some of these results are doubtful; see the notes after them.", "values": {"formation_energy_eV_per_atom": -2.798, "energy_above_hull_meV_per_atom": 31, "cohesive_energy_eV_per_atom": 6.21, "band_gap_eV": 0.31, "gap_is_direct": false, "least_direct_gap_eV": 0.33, "density_g_per_cm3": 7.12, "volume_Å3_per_atom": 11.43, "magnetic_order": "antiferromagnetic", "kind_of_order_is_decided_in_this_method": true, "net_moment_μB_per_formula_unit": 0.0, "formation_energy_with_spin_orbit_eV_per_atom": -2.817, "band_gap_with_spin_orbit_eV": 0.44, "dimensions_of_bonding": 3, "is_polar": false, "nearest_neighbours_Å": {"Ir–O": 1.99, "Mg–O": 2.03, "Y–O": 2.25}, "neighbours": {"Y": "8 O at 2.25 to 2.71 Å [1 more O at 3.22 Å]", "Mg": "6 O (2 at 2.03, 2 at 2.04 and 2 at 2.08 Å) [MgO₆ octahedron]", "Ir": "6 O (2 at 1.99, 2 at 2.01 and 2 at 2.06 Å) [IrO₆ octahedron]", "O1": "1 Ir at 1.99 Å, 1 Mg at 2.04 Å and 2 Y at 2.25 and 2.31 Å", "O2": "1 Mg at 2.03 Å, 1 Ir at 2.06 Å and 3 Y (1 at 2.26, 1 at 2.48 and 1 at 2.68 Å)", "O3": "1 Ir at 2.01 Å, 1 Mg at 2.08 Å and 3 Y (1 at 2.29, 1 at 2.47 and 1 at 2.71 Å)"}, "shortest_distances_of_other_pairs_Å": {"Y–Mg": 3.06, "Y–Ir": 3.09, "Y–Y": 3.7, "Mg–Ir": 3.8}, "lowest_mixture_of_other_formulas": [{"formula": "Y2Ir2O7", "space_group": "Fd-3m", "share_of_atoms": 0.55, "formation_energy_eV_per_atom": -2.303, "structure_is_from": "the Materials Project"}, {"formula": "Y2O3", "space_group": "Ia-3", "share_of_atoms": 0.25, "formation_energy_eV_per_atom": -3.871, "structure_is_from": "the Materials Project"}, {"formula": "MgO", "space_group": "Fm-3m", "share_of_atoms": 0.2, "formation_energy_eV_per_atom": -2.973, "structure_is_from": "the Materials Project"}], "energy_above_that_mixture_meV_per_atom": 31}, "structure": {"cell": {"a": 5.299, "b": 5.675, "c": 9.278, "beta": 124.97}, "sites": [["Y", "4e", 0.2726, 0.0747, 0.7473], ["Mg", "2a", 0, 0, 0], ["Ir", "2d", 0.5, 0, 0.5], ["O", "4e", 0.1337, 0.0417, 0.2533], ["O", "4e", 0.2463, 0.6968, 0.0606], ["O", "4e", 0.3789, 0.1999, 0.0601]], "relaxed_in": "r²SCAN", "before_relaxation": {"source": "a guess, made by putting other elements into another crystal's structure, and relaxing or resizing it with learned potentials", "space_group": "P2_1/c", "cell": {"a": 5.284, "b": 5.662, "c": 9.265, "beta": 124.28}, "sites": [["Y", "4e", 0.2721, 0.0725, 0.7498], ["Mg", "2a", 0, 0, 0], ["Ir", "2d", 0.5, 0, 0.5], ["O", "4e", 0.1358, 0.0424, 0.2526], ["O", "4e", 0.2486, 0.6939, 0.0587], ["O", "4e", 0.3754, 0.1969, 0.0593]]}}, "notes_on_the_results": {"notes": ["Through its 8 O, Y shares faces with 1 Mg and 1 Ir, edges with 4 Y, 2 Mg and 2 Ir, and corners with 6 Y, 1 Mg and 1 Ir. Through its 6 O, Mg shares faces with 2 Y, edges with 4 Y, and corners with 2 Y and 6 Ir. Through its 6 O, Ir shares faces with 2 Y, edges with 4 Y, and corners with 2 Y and 6 Mg.", "The formation energy is relative to hcp Y (ferromagnetic in r²SCAN, unlike the real metal; the moments lower that metal by about 40 meV per Y atom), hcp Mg, fcc Ir and O₂ molecules.", "The relaxed crystal is itself among the listed phases, one built by analogy with a form of Pr₂MgIrO₆.", "Without a U, the gap in r²SCAN of a compound with moments on an open d shell can be several times too narrow.", "Spin–orbit coupling takes its largest spin moment from 0.46 to 0.14 μB.", "The two runs' gaps are 0.44 eV with the coupling and 0.33 eV without it. The gap with the coupling is given as it stands, so its difference from the ground state's own gap includes the change of PAW data. With the coupling, single spins ended up to 52° from their starting order and axis, so its changes include that.", "With spin–orbit coupling, Ir's spin density can point many ways within each atom, and r²SCAN has no unique form for that. The run with it takes the locally collinear form, which follows the spin's direction at each point. The gap and Ir's spin can depend strongly on that choice, and on the code. The projected form, which is our DFT code's default and takes only the spin along one axis, tends to give narrower gaps, and the multicollinear form wider ones. None is known to be the most accurate. We haven't tested this form's energies or densities of states against another code."]}, "run_times": {"relaxation_and_ground_state": ["The learned potential PET-MAD, first guess at the structure, which DFT may not use (20 atoms): 12 s on 4 vCPUs (AMD EPYC).", "Our DFT code, r²SCAN single point, 2 runs (20 atoms): 13 s (90 k-points, light settings) and 21 s (48 k-points, spin-polarised) on 4 vCPUs (AMD EPYC).", "Our DFT code, r²SCAN single point, 14 runs (spin-polarised): from 12 s (20 atoms, 96 k-points, light settings) to 48 s (40 atoms, 96 k-points) on 16 vCPUs (AMD EPYC), summing to 5.7 min.", "Our DFT code, r²SCAN relaxation, 2 runs (spin-polarised): 46 s (20 atoms, 168 k-points, 8 steps) and 52 s (40 atoms, 96 k-points, 4 steps) on 16 vCPUs (AMD EPYC).", "Our DFT code, r²SCAN single point with band energies, 3 runs (40 atoms, 96 k-points, spin-polarised): from 42 s (bands at 15 k-points) to 85 s (bands at 114 k-points) on 16 vCPUs (AMD EPYC), summing to 2.8 min.", "Our DFT code, r²SCAN single point with band energies (40 atoms, 32 k-points, bands at 15 k-points, spin-polarised): 44 s on 16 vCPUs (Intel Xeon).", "Our DFT code, r²SCAN+SOC single point with band energies (40 atoms, 32 k-points, bands at 15 k-points, with a search for the band edges over many further k-points): 2.7 min on 16 vCPUs (AMD EPYC).", "Together these used 3.7 vCPU-hours."]}}